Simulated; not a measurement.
{"film": "amorphous In–Zn oxide (In:Zn = 1:1)", "defect": "one added Cl", "series": "Added Cl atoms in amorphous In–Zn oxide (In:Zn = 1:1), from site to site", "method": "Plane-wave PAW DFT in our DFT code, at the one k-point (¼, ¼, ¼) and at the film's own fixed lattice. r²SCAN found the structures, with the middle of a smooth cutoff at 330 eV in the searches and then at 540 eV. HSE06, DD-PBE0 and HISS are single points at those structures, at 510 eV. DD-PBE0 has 1/ε∞ = 0.248 of exact exchange, by the film's calculated ε∞, and HISS is a double range-separated hybrid. An even number of electrons was relaxed without spin, and then tested for a lower magnetic state in r²SCAN, but not in the hybrids. \"HSE06, relaxed\" is no single point, but has each structure converged again in HSE06. At each charge DFT relaxed starting structures about the site. Where a first round of those gave a form of the wanted sort, with an even number of electrons, a learned potential proposed more. The lowest form of that sort was taken, which needn't be the lowest in the cell. Where hops were searched, it then settled, step by step, into any lower minimum that it reaches with its charge kept, either over less than 0.2 eV or, if that minimum is no hop away, by a way no higher than its lowest hop. The film wasn't annealed about it. Only the ion Cl⁻ was searched, between the film's atoms or in the place of an O that it pushes out. The first starts lay within about 3.5 Å of the chosen O, and were followed wherever they relaxed to. A formation energy has the Fermi level at the same method's conduction edge, counts Cl from ½Cl₂ at rest, and has Kumagai and Oba's correction for a charge's images. The edges are from a 2×2×2 mesh through Γ. Electrons that spread over more than a quarter of the atoms are the band's, and give no value. Atoms' charges and spins, lengths and harmonic wavenumbers are r²SCAN's, the last with all but the defect's own atoms held. A free energy adds the ideal gases, those atoms' modes and an O₂'s spin states, less the chosen O's three modes for each O of the film that those atoms include or replace, and no other change in the film's vibrations or edges. To see whether the glass itself had relaxed, each of r²SCAN's forms was undone and relaxed, which can miss a gain. A form one hop away wasn't, and may include one. It's the end of a hop that was recorded, and others may end lower. In, Ga and Zn count as bonded to O, F or N within 2.65, 2.35 and 2.5 Å, and to Cl within 0.35 more. Two anions are bonded within 2.1 Å, or 2.3 with Cl. A metal's count of O leaves out an added O₂. Its bond to O is broken or made if it passes that length by 0.15 Å on both sides. Coordinates are in Å from the middle of the defect's anions, or from the O that has most of a lone hole, as are a form's distances to the chosen site and to other forms. The film's change leaves out any atom that is added or taken out, with its bonds.", "film's_making": "The film is modelled by 7 cubic, periodic and stoichiometric cells of 162 atoms, with no surface and no hydrogen of their own. A learned potential cooled each from a melt, at 10 K/ps from 1,900 to 700 K, at no pressure. 5 more of this film's cells were dropped for beginning to crystallise. r²SCAN relaxed the cells to zero pressure, though a cube keeps a shear stress of about 1 GPa, and aged them: it put a vacancy (neutral, and +2) or a proton at each O, or a hydride beside each metal atom, relaxed, undid that and relaxed again, and kept any form that was over 0.04 eV lower with no O–O or metal–metal bond. A wider search can still find lower ones. A sputtered or ALD film isn't made so, and its structure may differ.", "known_errors": "At 30 sites of ten such defects in three compositions, r²SCAN's search was repeated with up to twice the starts and other random shakes. Of their 55 forms, 51 kept their energy within 0.05 eV. The other four differed by 0.3 to 0.5 eV (20 to 35% of r²SCAN's mean gap), two each way, so a search can miss a lower form. In cells four times as large, relaxed again in r²SCAN at the lower cutoff and with no new search, 55 formation energies moved by 0.13 eV, and 39 levels by 0.12 (root mean squares; both about 9% of that gap). Those of charged added O, of two holes and of two trapped electrons moved by up to 0.5. At the same structures, 16 r²SCAN levels differed in VASP by 0.04 eV, and 47 formation energies by 0.08 (root mean squares; 3 and 6% of that gap).", "lab_check": "No energy or level of this defect in an amorphous film was compared with a measurement, so those and their trends with composition are unchecked. In crystals, the enthalpies of making ZnCl₂, GaCl₃ and InCl₃ from their metals' oxides and Cl₂, with O₂ given off, were compared with measured ones, at 298 K and with r²SCAN's harmonic modes. HSE06's were 0.06 eV off for each Cl (a root mean square; 25% of these small enthalpies), within our bar of 0.2 eV, r²SCAN's 28%, DD-PBE0's 24% and HISS's 9%. HSE06's changes between metals were off by 12% of the measured changes, within our bar of 50%. None has dispersion, which would lower these open crystals, so errors may cancel there. HSE06's gap of amorphous InGaZnO₄ is 21% under measured ones, and DD-PBE0's and HISS's are 8 to 9% over.", "cell": {"atoms": "In36 Zn36 O90", "side_Å": 12.68, "film's_density_g/cm³": 6.32}, "site": "cell 3, site 139, an O that was chosen at random, apart from its cell's others", "cell's_gap_eV": {"r²SCAN": 0.83, "HSE06": 1.87, "DD-PBE0": 2.53, "HISS": 2.76, "HSE06, relaxed": 1.94}, "calculated_static_permittivity_in_the_correction": 14.6, "charges": [{"charge": "−1", "starting_structures": "45", "it_is": "a chloride ion", "its_anions": [{"atom": "Cl", "its_metals_(and_how_many_O_each_has)": "Zn at 2.33 Å (3 O), Zn at 2.48 Å (4 O), Zn at 2.48 Å (3 O), In at 2.90 Å (5 O)", "Bader_charge_e": -0.67}], "from_the_chosen_site_Å": 4.09, "film's_change": {"furthest_move": "In by 1.06 Å", "move_over_0.5_Å": "1 In, 6 O and 3 Zn", "bonds_broken": "2 In–O and 6 Zn–O", "bonds_made": "3 In–O and 4 Zn–O"}, "atoms_within_3.5_Å_xyz": "Cl 0.00 0.00 0.00; Zn -2.09 0.30 -0.96; Zn -0.44 1.85 1.59; Zn 0.73 -2.35 0.32; O 0.27 -1.18 -2.59; O -2.49 1.29 0.63; O 1.04 2.62 0.64; O 2.43 -1.57 0.00; In 2.62 1.16 0.43; O 0.28 -2.21 2.24; Zn -1.34 -1.08 2.76; O 2.61 0.99 -1.71; O -2.59 -1.53 -1.33; O -0.72 0.73 3.16; In 2.35 -1.10 -2.10; Zn 1.84 -1.11 2.61; O -0.64 -3.32 -0.49", "its_own_atoms'_wavenumbers_cm⁻¹": [271, 224, 148], "formation_energy_eV": {"r²SCAN": -0.11, "HSE06": -0.03, "DD-PBE0": -0.34, "HISS": -0.82, "HSE06, relaxed": -0.06}, "of_which_the_images'_correction_in_r²SCAN_eV": 0.04, "to_add_for_a_free_energy_eV": {"against": "1 bar of Cl₂"}}], "notes": ["At charge −1, the film doesn't go back once the defect is undone, but in r²SCAN stays 0.09 eV over where it began."], "note_on_the_runs": "A run of rough relaxations has up to four, with the time of all and the steps of the longest.", "run_times": ["rough r²SCAN relaxations of a search, in our DFT code, 14 runs (162 to 163 atoms): 69 to 2,297 s each on 4 vCPUs (AMD EPYC, Intel Xeon).", "relaxations with a learned potential, and not DFT (163 atoms): 8 s on one shared H100.", "r²SCAN relaxation and single point, in our DFT code, 3 runs (162 to 163 atoms): 272 to 354 s each on 8 vCPUs (AMD EPYC, AMD EPYC 9755).", "single points in HSE06, DD-PBE0, HISS, with the search for lower states, in our DFT code (163 atoms): 36 s on one H100.", "HSE06 relaxation and single point, in our DFT code (163 atoms): 20 s on one H100.", "r²SCAN force constants by finite differences, in our DFT code, 2 runs (162 to 163 atoms): 219 to 335 s each on 8 vCPUs (AMD EPYC, AMD EPYC 9755).", "the molecule Cl₂ in each method, with its modes, in our DFT code (2 atoms): 231 s on 8 vCPUs (Intel Xeon).", "rough r²SCAN relaxations of a search, in our DFT code (162 atoms): 57 s on 8 vCPUs (AMD EPYC).", "single points in HSE06, DD-PBE0, HISS, with the search for lower states, in our DFT code (162 atoms): 51 s on one H200.", "HSE06 relaxation and single point, in our DFT code (162 atoms): 19 s on one H200.", "single points in r²SCAN, HSE06, DD-PBE0, HISS, with the search for lower states, in our DFT code (162 atoms): 109 s on one H200.", "single points in HSE06, with the search for lower states, in our DFT code (162 atoms): 41 s on one H200."]}